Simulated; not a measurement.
{"formula": "FeB", "space_group": "Pnma", "property": "the elastic constants, and the bulk, shear and Young's moduli", "method": {"name": "small strains, starting from the crystal as relaxed in rev-vdW-DF2", "program": "VASP 6.6.1", "run_in": "rev-vdW-DF2", "as_run": ["VASP strained the relaxed crystal, in rev-vdW-DF2."], "in_general": "The cell is strained slightly along each independent direction, its atoms are relaxed, and the elastic constants are read from the stresses, in the ground state's own method and magnetic order. The moduli are Hill's means for a dense polycrystal at 0 K. They say how a perfect crystal gives at first, and nothing of when it yields or breaks. Our DFT code, VASP or ABINIT gives the forces and stresses, and our own scripts fit the constants to them. Outside our DFT code they also relax the atoms, and they correct VASP's stress for its cutoff."}, "notes": ["VASP strained the relaxed crystal, in rev-vdW-DF2."], "values": {"bulk_modulus_in_GPa": 296, "shear_modulus_in_GPa": 139, "Young's_modulus_in_GPa": 360}, "structure": {"cell": {"a": 5.388, "b": 2.938, "c": 3.976}, "sites": [["Fe", "4c", 0.1779, 0.25, 0.1201], ["B", "4c", 0.0348, 0.25, 0.6199]], "relaxed_in": "rev-vdW-DF2", "starting_structure": "a measured one from the Crystallography Open Database"}, "notes_on_the_results": {"notes": ["Elastic constants in GPa (atoms relaxed under strains of about 2%, x along a and y in the plane of a and b): C₁₁ = 381, C₁₂ = 258, C₁₃ = 195, C₂₂ = 439, C₂₃ = 219, C₃₃ = 519, C₄₄ = 205, C₅₅ = 116, C₆₆ = 197.", "A polycrystal, by Hill's mean: bulk modulus 296 GPa, shear modulus 139 GPa, Young's modulus 360 GPa, Poisson's ratio 0.30."]}, "run_times": {"this_calculation": ["The learned potential PET-OMat, finite-difference Hessian to precondition DFT's relaxation, 7 runs (8 atoms): 12 to 13 s each on 4 vCPUs (AMD EPYC), summing to 86 s.", "VASP, rev-vdW-DF2 relaxation in a fixed cell for the elastic constants, 7 runs (8 atoms, 5,083 k-points, spin-polarised): from 14 min (2 steps) to 2.3 h (3 steps) on 16 vCPUs, summing to 10 h.", "Together these used 167 vCPU-hours."]}}